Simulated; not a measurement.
{"formula": "Al3Ge", "space_group": "Pm-3m", "property": "plasma frequency and Fermi velocity", "method": {"name": "r²SCAN", "program": "The DFT code and BoltzTraP2 26.3.1", "known_error": "In our tests on 28 metals, its plasma frequencies missed the measured ones by 13% in the median and were mostly too high, most of all in the magnets Fe and FeSn, at 1.7 and 2.6 times the measured."}, "notes": ["BoltzTraP2 interpolated the bands from 4900 irreducible k-points. The sums over the Fermi surface are at 300 K, without spin–orbit coupling. The plasma frequency is Drude's, unscreened. All electrons are taken to have one mean free path λ, which isn't calculated. Correlations that make electrons heavier are left out."], "structure": {"cell": {"a": 4.044}, "sites": [["Al", "3c", 0, 0.5, 0.5], ["Ge", "1a", 0, 0, 0]], "relaxed_in": "r²SCAN", "starting_structure": "a calculated one from the Alexandria database"}, "values": {"plasma_frequency_eV": 12.25, "rms_fermi_velocity_1e5_m_per_s": 15.5, "resistivity_times_mean_free_path_1e-16_ohm_m2": 5.25}, "ground_state": {"method": "r²SCAN", "program": "dft", "energy_above_hull_meV_per_atom": 170, "magnetic_order": "none"}, "notes_on_the_results": {"notes": ["On their own k-mesh, these sums have 0.40 states per eV and atom at the Fermi level.", "The remaining notes are on the crystal's structure and ground state.", "Another structure of this formula, one from the Materials Project in space group I4/mmm, lies 5 meV per atom below the crystal."]}, "run_times": {"this_property": ["r²SCAN single point with band energies, 9 runs (4 atoms, 686 k-points): from 5 s (bands at 55 k-points) to 10 s (bands at 728 k-points) on 4 vCPUs (AMD EPYC), summing to 75 s.", "r²SCAN single point with band energies, 3 runs (4 atoms, 686 k-points): from 9 s (bands at 1,785 k-points) to 13 s (bands at 2,450 k-points) on 16 vCPUs (AMD EPYC), summing to 34 s.", "BoltzTraP2, band interpolation and Boltzmann transport, 5 runs (4 atoms): from 10 s (4 bands, 55 irreducible k-points) to 74 s (5 bands, 1,785 irreducible k-points) on 4 vCPUs (AMD EPYC), summing to 2.2 min.", "BoltzTraP2, band interpolation and Boltzmann transport (4 atoms, 5 bands, 4,900 irreducible k-points): 4.5 min on 32 vCPUs (Intel Xeon).", "Together these used 2.8 vCPU-hours."]}}